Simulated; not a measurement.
{"formula": "Ga2O3", "space_group": "C2/m", "property": "a dopant's or impurity's charge states, levels and formation energy", "of": {"defect": "Se on O's site", "site": ["O", "4i", 0.1642, 0, 0.6091]}, "series": ["Guests on O's site in Ga2O3 (C2/m)", "Se on O's site in different crystals"], "results": {"r²SCAN": {"method": {"name": "r²SCAN supercell at one k-point, searched from several starting structures in PBEsol, corrected for its size, and set against HSE06's band edges, with the energies of the states that are stable or nearly so from a larger supercell of 160 atoms", "program": "VASP 6.6.1 for the supercells and the alignment of the band edges, and our DFT code for the host's permittivities, gap in HSE06 and competing phases, with our own scripts for the search, the relaxations and the size correction", "known_error": "As it's run here, against 16 measured levels of s and p elements on a site (12 in Si or Ge), this method was 0.09 eV off on average, or 7% of the gap (34% at worst), where guessing mid-gap is 31% off. That passed our mark. It gave no value for 2 more. The tests of the method as it's run here weren't blind: the calculation, and our rules for which values count, were refined after results on those cases had been seen, though nothing was fitted to them. Formation energies were checked only for 8 interstitial 3d metals in Si, and were 0.43 eV (16%) from measured ones on average, and mostly too low.", "formation_energies": "They are VASP's, all lowered by 0.14 eV, which is our DFT code's difference from it on single points at a charge of 0, each with its own elements. That is because VASP's PAW files here are lighter. At a charge of +6 the shifted energy still lies about 0.22 eV above our DFT code's."}, "values": {"host_band_gap_in_HSE06_eV": 4.2, "stable_charges": null, "transition_levels": [{"charges": "+6/+4", "above_valence_band_eV": null, "below_conduction_band_eV": null}, {"charges": "+4/+2", "above_valence_band_eV": 1.19, "below_conduction_band_eV": 3.0}, {"charges": "+2/0", "above_valence_band_eV": 1.62, "below_conduction_band_eV": 2.57}], "formation_energy_with_fermi_level_at_valence_band_top_eV": {"+6": null, "+5": -3.72, "+4": -3.52, "+3": -2.14, "+2": -1.14, "+1": 0.57, "0": 2.12}, "formation_energy_with_fermi_level_in_mid_gap_eV": 2.12, "growth_for_these_energies": {"favours_the_defect": "most", "chemical_potentials_from_elements_at_0_K_eV": {"Se": 0.0, "O": -2.31}, "in_equilibrium_with": ["solid Ga₂Se₃ from the Materials Project"]}, "capture_of_a_carrier": {"charge_before": 2, "captures": "electron", "zero_phonon_line_eV": 2.49, "relaxation_energy_eV": 2.28, "mean_phonon_energy_meV": null, "huang_rhys_factor": null, "classical_barrier_to_nonradiative_capture_eV": 0.01, "emission_peak_if_radiative_eV": null, "emission_width_at_300_K_eV": null}}, "bader_charges": {"method": "Bader's partition of r²SCAN's density in our DFT code, on VASP's structures and spins, in units of e. They are usually much smaller than formal charges.", "by_the_cell's_charge": {"+6": {"guest": 2.07, "atom_that_it_replaces": -1.33, "nearest_neighbours": [{"element": "O", "count": 3, "mean_charge": -1.16, "in_the_perfect_crystal": -1.33}]}, "+4": {"guest": 1.01, "atom_that_it_replaces": -1.33, "nearest_neighbours": [{"element": "O", "count": 2, "mean_charge": -1.14, "in_the_perfect_crystal": -1.33}]}, "+2": {"guest": -0.01, "atom_that_it_replaces": -1.33, "nearest_neighbours": [{"element": "O", "count": 1, "mean_charge": -1.14, "in_the_perfect_crystal": -1.33}]}, "0": {"guest": -0.87, "atom_that_it_replaces": -1.33, "nearest_neighbours": [{"element": "Ga", "count": 3, "mean_charge": 1.86, "in_the_perfect_crystal": 2.0}]}}}, "second_code": {"method": "Our DFT code repeated the stable states in r²SCAN as single points on VASP's structures and spins, with its own PAW files and its own energies of the elements. It then searched each for a lower electronic state, with the spin free and the atoms held. The structures, the band edges, any change in a larger supercell and any hydrogen-like estimate are taken from the first calculation, so those aren't checked.", "levels_above_valence_band": {"(+4/+2)": {"VASP_eV": 1.19, "dft_eV": 1.21, "difference_as_percent_of_the_gap": 0.4}, "(+2/0)": {"VASP_eV": 1.62, "dft_eV": 1.65, "difference_as_percent_of_the_gap": 0.7}}, "formation_energy_from_the_elements_in_mid_gap": {"VASP_eV": 4.56, "dft_eV": 4.42, "difference_as_percent": -3.1}, "search_by_charge": {"+6": "It found no state more than 0.05 eV lower.", "+4": "It found no state more than 0.05 eV lower.", "+2": "It found no state more than 0.05 eV lower.", "0": "It found no state more than 0.05 eV lower."}}, "g0w0": {"method": "Our DFT code ran G₀W₀ from r²SCAN, without spin–orbit coupling, on the host's own cell, with a k-mesh of 5×3×5, and on the defect's closed shells, with the supercell's 80 sites and one k-point. A closed shell's quasiparticle gives the level with the atoms held, and our own code corrects that for the cell's size, taking its charge as a point. VASP's energy of the relaxation that follows is added where an electron leaves, and subtracted where one arrives. A level that takes several electrons at once is the mean of its steps. These levels weren't converged in the cell's size or checked against measurements, and a d or f level can depend strongly on the functional from which G₀W₀ starts.", "host's_gap_eV": 4.91, "levels": {"(+4/+2)": {"r²SCAN's_level_as_percent_of_HSE06's_gap": 28, "no_value_in_G₀W₀": "Some of the charge went to a band."}, "(+2/0)": {"r²SCAN's_level_as_percent_of_HSE06's_gap": 39, "as_percent_of_its_gap": 38, "steps": [{"from_charge": 2, "to_charge": 1, "G₀W₀'s_level_with_the_atoms_held_eV": 4.37, "r²SCAN's_relaxation_energy_eV": 2.28, "change_in_a_larger_supercell_eV": 0.05}, {"from_charge": 0, "to_charge": 1, "G₀W₀'s_level_with_the_atoms_held_eV": 0.9, "r²SCAN's_relaxation_energy_eV": 0.74, "change_in_a_larger_supercell_eV": -0.03}]}}}}, "HSE06": {"method": {"name": "HSE06 supercell at one k-point, with the atoms relaxed from where r²SCAN left them after a search in PBEsol, and corrected for its size, with r²SCAN's changes of energy in a larger supercell of 160 atoms", "program": "Our DFT code, after the semilocal runs in VASP 6.6.1, with our own scripts for the search, the relaxations and the size correction", "known_error": "As it's run here, against 18 measured levels of s and p elements on a site (13 in Si or Ge), this method was 0.08 eV off on average, or 9% of the gap (36% at worst), and mostly too high, where guessing mid-gap is 32% off. That passed our mark. The tests of the method as it's run here weren't blind: the calculation, and our rules for which values count, were refined after results on those cases had been seen, though nothing was fitted to them."}, "values": {"host_band_gap_eV": 4.21, "stable_charges": null, "transition_levels": [{"charges": "+6/+4", "above_valence_band_eV": null, "below_conduction_band_eV": null}, {"charges": "+4/+2", "above_valence_band_eV": null, "below_conduction_band_eV": null}, {"charges": "+2/0", "above_valence_band_eV": 1.69, "below_conduction_band_eV": 2.52}]}}, "DD-RSH-CAM": {"method": {"name": "DD-RSH-CAM supercell at one k-point, with the atoms relaxed from where r²SCAN left them after a search in PBEsol, and corrected for its size, with r²SCAN's changes of energy in a larger supercell of 160 atoms", "program": "Our DFT code, after the semilocal runs in VASP 6.6.1, with our own scripts for the search, the relaxations and the size correction", "known_error": "As it's run here, against 16 measured levels of s and p elements on a site (13 in Si or Ge), this method was 0.10 eV off on average, or 10% of the gap (42% at worst), and mostly too high, where guessing mid-gap is 31% off. That passed our mark. It gave no value for 2 more. The tests of the method as it's run here weren't blind: the calculation, and our rules for which values count, were refined after results on those cases had been seen, though nothing was fitted to them."}, "values": {"host_band_gap_eV": 5.72, "stable_charges": null, "transition_levels": [{"charges": "+6/+4", "above_valence_band_eV": null, "below_conduction_band_eV": null}, {"charges": "+4/+2", "above_valence_band_eV": null, "below_conduction_band_eV": null}, {"charges": "+2/0", "above_valence_band_eV": 2.7, "below_conduction_band_eV": 3.02}]}}}, "formation_energy_from_the_elements_in_mid_gap": {"about": "The guest comes from its element at 0 K, and any atom that it replaces returns to its own, so no compound limits their chemical potentials. The Fermi level is in the middle of HSE06's gap, and each method has its own lowest charge there. The elements have r²SCAN's structures and magnetic orders in each method, but for weak moments and moves worth under 0.05 eV, and any change that r²SCAN found in a larger supercell is added in each. Unless it's noted otherwise, the r²SCAN and rev-vdW-DF2 values are VASP's, shifted by our DFT code's difference from it on single points in r²SCAN. The HSE06 value comes from the same code and supercells as its levels, with no dispersion forces. The rev-vdW-DF2 value comes from single points in VASP on r²SCAN's structures and spins, at each charge within 0.5 eV of the lowest in r²SCAN. HSE06's and rev-vdW-DF2's formation energies haven't been checked against measurements.", "r²SCAN": {"program": "VASP, shifted towards our DFT code", "charge": 0, "energy_eV": 4.42}, "HSE06": {"no_value": "It isn't settled in this method."}, "rev-vdW-DF2": {"program": "VASP, shifted towards our DFT code", "charge": 0, "energy_eV": 4.5}, "agreement": {"on_the_sign": "they agree", "spread_eV": 0.08, "spread_as_percent_of_the_mean_size": 2}}, "explaining_quantities": {"about": "These are for the first supercell, and the charges that came out stable, except those whose energy is only an estimate. Each functional relaxes from the last one's structure, and stops once it's predicted to gain under 8 meV more (16 in r²SCAN, after its first step), so distances may be a few hundredths of an Å off its own minimum, or still the last one's. One k-point can split bonds that should be equal, by as much as 6% for a soft centre in a narrow gap, and so a splitting of that size doesn't show a real distortion. A guest's move off its site may be false too. Orbitals are Kohn–Sham ones at the supercell's one k-point, which misses the band edges, and count from that functional's own valence-band top with no correction for the cell's charge, so they aren't transition levels. The nearest atoms needn't all be bonded.", "host_band_edges_on_r²SCAN's_structure_with_the_mean_potentials_aligned": {"r²SCAN": {"valence_band_top_eV": 0.0, "conduction_band_bottom_eV": 3.0}, "HSE06": {"valence_band_top_eV": -0.86, "conduction_band_bottom_eV": 3.34}}, "host_static_permittivity_in_r²SCAN_principal_values": [10.1, 10.5, 12.4], "r²SCAN": {"moments_and_shares": "within VASP's atomic spheres", "nearest_atoms_of_the_replaced_atom_Å": {"Ga": [1.84, 1.94, 1.95]}, "by_charge": {"+6": {"is_settled": false, "nearest_atoms_Å": {"O": [1.72, 1.74, 1.74]}, "guest_off_its_site_Å": 1.65, "largest_move_of_a_host_atom_Å": 1.46, "the_cell's_moment_μB": 0, "highest_filled_orbital": {"eV": 0.02, "percent_on_the_guest": 0}, "lowest_empty_orbital": {"eV": 3.53, "percent_on_the_guest": 13}}, "+4": {"is_settled": false, "nearest_atoms_Å": {"O": [1.8, 1.82], "Ga": [2.52]}, "guest_off_its_site_Å": 0.82, "largest_move_of_a_host_atom_Å": 1.47, "the_cell's_moment_μB": 0, "highest_filled_orbital": {"eV": 0.6, "percent_on_the_guest": 41}, "lowest_empty_orbital": {"eV": 3.51, "percent_on_the_guest": 23}}, "+2": {"is_settled": false, "nearest_atoms_Å": {"O": [1.86], "Ga": [2.41, 2.42]}, "guest_off_its_site_Å": 0.63, "largest_move_of_a_host_atom_Å": 0.78, "the_cell's_moment_μB": 0, "highest_filled_orbital": {"eV": 0.62, "percent_on_the_guest": 39}, "lowest_empty_orbital": {"eV": 3.02, "percent_on_the_guest": 33}}, "0": {"is_settled": false, "nearest_atoms_Å": {"Ga": [2.29, 2.37, 2.37], "O": [2.81, 2.81, 2.85]}, "guest_off_its_site_Å": 0.52, "largest_move_of_a_host_atom_Å": 0.42, "the_cell's_moment_μB": 0, "highest_filled_orbital": {"eV": 0.71, "percent_on_the_guest": 38}, "lowest_empty_orbital": {"eV": 3.98, "percent_on_the_guest": 2}}}}, "HSE06": {"moments_and_shares": "Hirshfeld's and Voronoi's, in our DFT code", "nearest_atoms_of_the_replaced_atom_Å": {"Ga": [1.83, 1.94, 1.94]}, "by_charge": {"+6": {"is_settled": false, "nearest_atoms_Å": {"O": [1.7, 1.71, 1.71]}, "guest_off_its_site_Å": 1.66, "largest_move_of_a_host_atom_Å": 1.43, "the_cell's_moment_μB": 0, "highest_filled_orbital": {"eV": 0.02, "percent_on_the_guest": 0}, "lowest_empty_orbital": {"eV": 4.83, "percent_on_the_guest": 7}}, "+4": {"is_settled": false, "nearest_atoms_Å": {"O": [1.78, 1.79], "Ga": [2.52]}, "guest_off_its_site_Å": 0.81, "largest_move_of_a_host_atom_Å": 1.43, "the_cell's_moment_μB": 0, "highest_filled_orbital": {"eV": 0.87, "percent_on_the_guest": 45}, "lowest_empty_orbital": {"eV": 4.83, "percent_on_the_guest": 11}}, "+2": {"is_settled": false, "nearest_atoms_Å": {"O": [1.84], "Ga": [2.36, 2.43]}, "guest_off_its_site_Å": 0.67, "largest_move_of_a_host_atom_Å": 0.68, "the_cell's_moment_μB": 0, "highest_filled_orbital": {"eV": 0.87, "percent_on_the_guest": 44}, "lowest_empty_orbital": {"eV": 4.32, "percent_on_the_guest": 32}}, "0": {"is_settled": false, "nearest_atoms_Å": {"Ga": [2.28, 2.35, 2.36], "O": [2.84, 2.84, 2.84, 2.85]}, "guest_off_its_site_Å": 0.51, "largest_move_of_a_host_atom_Å": 0.42, "the_cell's_moment_μB": 0, "highest_filled_orbital": {"eV": 0.97, "percent_on_the_guest": 44}, "lowest_empty_orbital": {"eV": 5.21, "percent_on_the_guest": 2}}}}, "DD-RSH-CAM": {"moments_and_shares": "Hirshfeld's and Voronoi's, in our DFT code", "nearest_atoms_of_the_replaced_atom_Å": {"Ga": [1.83, 1.94, 1.94]}, "by_charge": {"+6": {"is_settled": false, "nearest_atoms_Å": {"O": [1.68, 1.69, 1.69]}, "guest_off_its_site_Å": 1.71, "largest_move_of_a_host_atom_Å": 1.43, "the_cell's_moment_μB": 0, "highest_filled_orbital": {"eV": 0.03, "percent_on_the_guest": 0}, "lowest_empty_orbital": {"eV": 6.41, "percent_on_the_guest": 5}}, "+4": {"is_settled": false, "nearest_atoms_Å": {"O": [1.76, 1.76], "Ga": [2.52]}, "guest_off_its_site_Å": 0.84, "largest_move_of_a_host_atom_Å": 1.42, "the_cell's_moment_μB": 0, "highest_filled_orbital": {"eV": 1.26}, "lowest_empty_orbital": {"eV": 6.42, "percent_on_the_guest": 8}}, "+2": {"is_settled": false, "nearest_atoms_Å": {"O": [1.8], "Ga": [2.35, 2.45]}, "guest_off_its_site_Å": 0.73, "largest_move_of_a_host_atom_Å": 0.73, "the_cell's_moment_μB": 0, "highest_filled_orbital": {"eV": 1.25}, "lowest_empty_orbital": {"eV": 6.06, "percent_on_the_guest": 26}}, "0": {"is_settled": false, "nearest_atoms_Å": {"Ga": [2.28, 2.37, 2.38]}, "guest_off_its_site_Å": 0.54, "largest_move_of_a_host_atom_Å": 0.43, "the_cell's_moment_μB": 0, "highest_filled_orbital": {"eV": 1.3}, "lowest_empty_orbital": {"eV": 6.76, "percent_on_the_guest": 2}}}}}, "structure": {"host": {"relaxed_in": "r²SCAN", "relaxed_by": "our DFT code", "cell": {"a": 12.256, "b": 3.04, "c": 5.809, "beta": 103.81}, "sites": [["Ga", "4i", 0.0905, 0, 0.2948], ["Ga", "4i", 0.3413, 0, 0.1856], ["O", "4i", 0.1642, 0, 0.6091], ["O", "4i", 0.1733, 0, 0.0635], ["O", "4i", 0.4963, 0, 0.7562]], "starting_structure": "a measured one from the Crystallography Open Database"}, "defect_in_r²SCAN": {"supercell_vectors_Å": [[7.517, 1.52, -5.638], [-6.128, 7.599, -0.002], [4.74, 7.599, 5.643]], "the_16_nearest_atoms_from_the_guest_by_charge_Å": {"+6, not settled": [["O", -0.35, 0.0, -1.68], ["O", 1.13, -1.32, 0.06], ["O", 1.17, 1.28, 0.04], ["Ga", -2.33, 0.02, -1.85], ["Ga", 1.85, -1.53, 1.9], ["Ga", 1.84, 1.56, 1.88], ["Ga", 2.46, 0.01, -1.9], ["O", -2.69, -1.43, -0.74], ["O", -2.71, 1.5, -0.8], ["O", 0.33, -1.51, 2.93], ["O", 0.35, 1.45, 2.96], ["Ga", -1.58, 1.69, 2.49], ["O", -1.1, 3.0, 1.18], ["O", 2.78, 0.01, 2.04], ["O", -1.32, -2.97, 1.2], ["Ga", -1.67, -2.98, -0.62]], "+4, not settled": [["O", -1.14, -0.92, -1.05], ["O", 1.59, -0.81, -0.34], ["Ga", -0.7, -1.36, 2.0], ["O", 0.61, 0.37, -2.61], ["Ga", -1.27, 0.46, -2.46], ["O", 2.11, 1.89, -0.57], ["O", -1.82, 1.84, -1.34], ["O", -0.3, -2.84, 0.77], ["Ga", -0.76, 2.07, 2.08], ["Ga", -0.59, -2.8, -1.02], ["O", 1.19, -1.21, 2.56], ["Ga", 2.49, 0.44, -1.78], ["Ga", 2.55, -1.17, 1.33], ["O", -2.53, -1.2, 1.55], ["O", -0.87, 0.37, 3.14], ["O", 1.17, 1.84, 2.47]], "+2, not settled": [["O", 1.56, 0.88, -0.5], ["Ga", -1.2, -0.09, -2.09], ["Ga", -0.87, 1.51, 1.68], ["Ga", -0.81, -1.84, 1.73], ["O", 2.01, -1.77, -0.87], ["O", 0.45, -0.21, -2.87], ["O", 1.08, 1.38, 2.36], ["O", -0.45, 2.95, 0.43], ["Ga", 2.47, 1.31, 1.14], ["O", -2.05, 1.46, -1.71], ["O", 1.09, -1.72, 2.27], ["O", -0.99, -0.18, 2.91], ["O", -1.97, -1.68, -1.69], ["Ga", 2.42, -1.73, 0.92], ["Ga", 2.33, -0.3, -2.09], ["O", -0.48, -3.22, 0.42]], "0, not settled": [["Ga", -1.11, 0.0, -2.0], ["Ga", -0.89, 1.64, 1.45], ["Ga", -0.88, -1.64, 1.46], ["O", 2.07, -1.55, -1.1], ["O", 2.08, 1.54, -1.1], ["O", 1.08, -1.58, 2.12], ["O", 1.08, 1.59, 2.12], ["Ga", 2.35, -1.52, 0.72], ["Ga", 2.36, 1.53, 0.72], ["O", -1.02, 0.01, 2.76], ["O", 0.42, -0.01, -3.05], ["O", -0.49, 3.1, 0.19], ["O", -0.48, -3.11, 0.21], ["Ga", 2.3, 0.0, -2.26], ["O", -2.01, -1.58, -1.97], ["O", -2.02, 1.57, -1.98]]}}}, "notes": {"on all the methods": ["Charges from +6 to −2 were calculated, in a supercell of 80 atoms whose images lie 9.5 Å apart. There, at one mean-value k-point, away from Γ, VASP relaxed 192 defect structures with PBEsol, and then, with r²SCAN, the best at each charge that the defect held. A relaxation stops, often at its first step in the second functional, once it is predicted to gain under 4 meV more in the first or 8 meV in the second (16 after its first step), and that gain is counted. One that runs out of steps may have up to 50 meV left. The size correction (after Kumagai and Oba) uses a static permittivity of 10.1 to 12.5 by axis. Of the structures in PBEsol, 48 began from random distortions on the reported site, at charges of +6, +4, +3, +2, +1 and 0, and one of these came to no usable end. Where PBEsol left other forms near the best there, the lowest few were relaxed in r²SCAN too. Last, twelve in PBEsol began from the best structure of a nearby charge. That stage found no clearly lower state that is counted. Since the first supercell's size can decide between close structures, one more of them, at a charge of +2, was relaxed in r²SCAN in a larger one too. No clearly lower state came of that. Each of three sites of O had its own search through the charges. The numbers here are for the site O1, on which the defect costs least in r²SCAN, to within 0.1 eV, in mid-gap.", "The levels on the other sites are only for information, and are from r²SCAN's energies in the first supercell, counted from HSE06's valence-band top.", "No charge more positive than +6 was calculated, though it may reach one, so a level may be missing, and the formation energy too high.", "An electron that might trap itself beside it wasn't sought.", "Only the nearest neighbours are listed, so longer bonds may be left out.", "An element's sites are numbered in the order in which the structure lists them.", "Every value leaves out spin–orbit coupling, which in r²SCAN hardly changes the host's gap.", "The host was relaxed with its symmetry kept. On a coarser k-mesh that both codes took, VASP's gap with the supercell's PAW files differs from our DFT code's in HSE06 by −0.022 eV (−0.5%), and in DD-RSH-CAM by −0.020 eV (−0.4%).", "DD-RSH-CAM's share of exact exchange comes from the electronic permittivity in r²SCAN, and wasn't made self-consistent.", "The search can still miss a lower structure. In 91 settled defects of a random sample, twelve further random starting structures at each charge that they held lowered the least energy at some Fermi level by over 0.1 eV in 11, in r²SCAN's first supercell. The median of those falls was 0.4 eV (17% of the gap), and the largest 1.9 eV. Counting unstable charges too, 27 of 424 states fell by over 0.1 eV. This record's values include no such further random structures.", "To scale any error here, 0.1 eV is 2.4% of this crystal's gap in HSE06. The tests and other runs of ours that the methods' notes cite mostly used earlier builds of the programs."], "on r²SCAN": ["Aligned by the mean electrostatic potential, HSE06's valence-band top lies 0.86 eV below r²SCAN's, and its conduction-band bottom 0.34 eV above r²SCAN's, whose gap is 3.00 eV with the supercell's settings. Unless it is said below, a deep level stays put while those edges move, so its depth changes by that edge's shift.", "With r²SCAN, VASP also relaxed the states that are stable or nearly so in a larger supercell, of 160 atoms whose images lie 12.2 Å apart, and corrected them likewise. That changed their energies by +0.28 eV at +6, +0.54 eV at +5, +0.35 eV at +4, +0.11 eV at +3, −0.04 eV at +2, +0.01 eV at +1 and −0.02 eV at 0. The results include those changes, while the structures and the relaxation that follows a capture are the first cell's. Any other charge takes the change of the nearest one that was repeated. Counting from the valence-band top, the first cell alone gave (+6/+4) at 0.96 eV; (+4/+2) at 1.39 eV; (+2/0) at 1.62 eV. Not all of that is settled. A still larger cell might move (+4/+2) by up to as much again, either way.", "The level (+4/+2) takes more than one electron at once (negative U), and there the charge +3 lies 0.19 eV higher. The level (+2/0) takes more than one electron at once, but there the charge +1 lies 0.08 eV higher, so near that a negative U isn't shown.", "At a charge of 0, it has 3 Ga at 2.29 to 2.37 Å, where O had 3 Ga at 1.83 to 1.94 Å, and lies 0.5 Å off the site. At a charge of +2, it has 1 O at 1.86 Å, where O had 3 Ga at 1.83 to 1.94 Å (of which 3 Ga are now 2.41 to 2.65 Å away), and lies 0.6 Å off the site, and one Ga atom has moved 0.8 Å away from the defect's site. At a charge of +4, it has 2 O at 1.81 Å, where O had 3 Ga at 1.83 to 1.94 Å (of which 3 Ga are now 2.52 to 3.03 Å away), and lies 0.8 Å off the site, and one Ga atom has moved 1.5 Å away from the defect's site. At a charge of +6, it has 3 O at 1.73 Å, where O had 3 Ga at 1.83 to 1.94 Å (of which 3 Ga are now 2.98 to 3.49 Å away), and lies 1.7 Å off the site, and 2 Ga atoms have moved 1.1 to 1.5 Å away from the defect's site.", "At a charge of +2 the defect can capture an electron from the conduction-band bottom, which frees 2.49 eV. The atoms then move, by 5.1 amu^½ Å in mass-weighted distance, and give 2.28 eV to phonons, so the emission peaks at 0.21 eV. Of that relaxation, 0.29 eV is the correction for the cell's size, mostly for the ions' polarisation beyond it. The motion and its forces are only those within the cell. The two states' parabolas cross 0.01 eV up, which is the classical barrier to capture without light. Any error in HSE06's gap passes into these energies. This capture is at the level (+2/+1), 1.70 eV above the valence-band top and 2.49 eV below the conduction-band bottom. That isn't among the levels above, since the state at a charge of +1 misses being stable by 0.08 eV where it comes nearest. In that state, with one unpaired electron and 50% of the atoms' spin on one Se, it has 3 Ga at 2.32 to 2.41 Å and 2 O at 2.74 Å, where O had 3 Ga at 1.83 to 1.94 Å, and lies 0.4 Å off the site. With the atoms held, the captured electron's level lies near its band as the supercell's own run has that, which needn't be at the edge from which these energies count. So it may be mixed with that band's states, which would weaken the forces, and the phonons' energy, the Huang–Rhys factor and any emission's width aren't settled. By these energies so much of what the capture frees goes to phonons that it would hardly give light, so its peak is only for information. In our tests of an earlier version of this method in GaN, emission peaks were 0.15 to 0.9 eV too low, or 4 to 26% of its gap.", "At a charge of +6 the search's last stage found a form 0.5 eV lower in PBEsol. It isn't counted, since it moved atoms too far out for this cell, may have distorted the crystal as a whole, or didn't settle in r²SCAN, so such a state isn't ruled out, and the energy and levels at that charge may be off by as much. At a charge of +6 the correction for the cell's size is 6.0 eV. It takes the charge as a point, and hasn't been tested here at so high a charge, so what rests on that state is less sure than usual.", "At a charge of +6 a lower form was found that couldn't be counted, so its energy and levels aren't settled.", "These numbers aren't settled, and are only for information. The charges that came out stable are +6, +4, +2 and 0. With the Fermi level at the valence-band top, the formation energy came out at −5.52 eV at a charge of +6. Counted from the valence-band top, the runs put the level (+6/+4) at 1.00 eV.", "O₂ is taken as no richer than at 1000 K and 1 bar, and all else is at 0 K. With the Fermi level less than 0.88 eV above the valence-band top its energy is below zero, so it would form until it had pushed the Fermi level back.", "The size correction reaches 6.0 eV in the first supercell, so the energy at a charge of +6, +5, +4 and +3 is less sure. HSE06 often makes so wide a gap too narrow, by a few tenths of an eV or, in the widest, by over 2 eV, so levels may lie further from one edge or both than is given, and one just inside the true gap may be missed. The edges' error also passes into the formation energies of charged states, and of those with a shallow or localised carrier.", "The chemical potentials rest on energies at 0 K in r²SCAN, by our DFT code, of the elements, the host and any competing phases, each relaxed within its symmetry and searched for lower magnetic states in small cells. Those phases were picked from lists of known and predicted crystals by earlier calculations and learned potentials' estimates, so one may have been missed. Unmeasured cells that seem to be only the host with a little of the guest weren't counted.", "The formation energy depends only on the difference between the two chemical potentials, and other pairs may give the same."], "on HSE06": ["Our DFT code then relaxed the perfect cell and seven of the defect's structures in HSE06, on the same lattice. The perfect cell's atoms moved by up to 0.02 Å, which gained 0.03 eV, and the defect's structures were given the same moves beforehand. The valence-band top and the gap of 4.21 eV are HSE06's by our DFT code for the crystal's own cell, whose atoms were relaxed likewise, but on a k-mesh and with its symmetry kept. That widened the gap by 0.01 eV.", "The study in r²SCAN has these doubts. At a charge of +6 a lower form was found that couldn't be counted, so its energy and levels aren't settled. The hybrid started only from its structures, so a level beside a charge of +6 isn't settled here either.", "This hybrid lacks a form that a semilocal search found. A form at a charge of +6, which couldn't be counted, may leave +4 unstable, so the energy and levels at +4 aren't settled.", "At each structure's end our DFT code searched for a lower electronic state, with the net spin free. The atoms were held in that search, so it can miss a state that is lower only once they have moved. For the states that count it found none more than 0.03 eV lower.", "With r²SCAN, VASP also relaxed the states that are stable or nearly so in a larger supercell, of 160 atoms whose images lie 12.2 Å apart, and corrected them likewise. That changed their energies by +0.28 eV at +6, +0.54 eV at +5, +0.35 eV at +4, +0.11 eV at +3, −0.04 eV at +2, +0.01 eV at +1 and −0.02 eV at 0. HSE06 wasn't run in that cell, and its energies at those charges are given the same changes. A still larger cell might move a level by up to as much again, either way. Any other charge takes the change of the nearest one that was repeated.", "As the Fermi level rises through the gap, the defect's charge seems to go from +6 to +4, then +2, then 0. (+6/+4) isn't settled, and came out 1.14 eV above the valence-band top and 3.07 eV below the conduction-band bottom. It takes more than one electron at once (negative U), and there the charge +5 lies 0.99 eV higher. (+4/+2) isn't settled, and came out 1.24 eV above the valence-band top and 2.96 eV below the conduction-band bottom. It takes more than one electron at once (negative U), and there the charge +3 lies 0.38 eV higher. (+2/0) lies 1.69 eV above the valence-band top and 2.52 eV below the conduction-band bottom. It takes more than one electron at once (negative U), and there the charge +1 lies 0.27 eV higher. No negative state was found to be stable in the gap.", "Counting from the valence-band top, the study from r²SCAN's energies, in HSE06's gap of 4.20 eV on r²SCAN's structure, has (+6/+4) at 1.00 eV; (+4/+2) at 1.19 eV; (+2/0) at 1.63 eV. Not all of that study's levels are settled.", "At a charge of 0, it has 3 Ga at 2.28 to 2.36 Å, where O had 3 Ga at 1.83 to 1.94 Å, and lies 0.5 Å off the site. At a charge of +2, it has 1 O at 1.84 Å, where O had 3 Ga at 1.83 to 1.94 Å (of which 3 Ga are now 2.36 to 2.71 Å away), and lies 0.7 Å off the site. At a charge of +4, it has 2 O at 1.78 Å, where O had 3 Ga at 1.83 to 1.94 Å (of which 3 Ga are now 2.52 to 3.04 Å away), and lies 0.8 Å off the site, and one Ga atom has moved 1.4 Å away from the defect's site. At a charge of +6, it has 3 O at 1.71 Å, where O had 3 Ga at 1.83 to 1.94 Å (of which 3 Ga are now 2.98 to 3.50 Å away), and lies 1.7 Å off the site, and 2 Ga atoms have moved 1.1 to 1.4 Å away from the defect's site.", "The defect's own relaxation in HSE06 gained 0.16 eV at +6, 0.11 eV at +5, 0.10 eV at +4, 0.09 eV at +3, 0.08 eV at +2, 0.03 eV at +1 and 0.02 eV at 0.", "The following capture's numbers are only for information, and aren't settled, since one of its two states isn't counted as stable. At a charge of +2 the defect can capture an electron from the conduction-band bottom, which frees 2.25 eV. The atoms then move, by 5.0 amu^½ Å in mass-weighted distance, and give 2.18 eV to phonons, so the emission peaks at 0.06 eV. Of that relaxation, 0.30 eV is the correction for the cell's size, mostly for the ions' polarisation beyond it. The motion and its forces are only those within the cell. By the forces that set off that motion, the phonons' mean energy is 45 meV, and so the Huang–Rhys factor is 49. That makes the band 0.73 eV wide at half its height in the cold, and 0.88 eV at 300 K. The two states' parabolas cross 0.00 eV up, which is the classical barrier to capture without light. Any error in HSE06's gap passes into these energies. This capture is at the level (+2/+1), 1.96 eV above the valence-band top and 2.25 eV below the conduction-band bottom. That isn't among the levels above, since the state at a charge of +1 misses being stable by 0.27 eV where it comes nearest. In that state, with one unpaired electron and 58% of the atoms' spin on one Se, it has 3 Ga at 2.33 to 2.43 Å and 2 O at 2.76 Å, where O had 3 Ga at 1.83 to 1.94 Å, and lies 0.4 Å off the site.", "At a charge of +6 the search's last stage found a form 0.5 eV lower in PBEsol. It isn't counted, since it moved atoms too far out for this cell, may have distorted the crystal as a whole, or didn't settle in r²SCAN, so such a state isn't ruled out, and the energy and levels at that charge may be off by as much. At a charge of +6 the correction for the cell's size is 4.6 eV. It takes the charge as a point, and hasn't been tested here at so high a charge, so what rests on that state is less sure than usual.", "HSE06 often makes so wide a gap too narrow, by a few tenths of an eV or, in the widest, by over 2 eV, so levels may lie further from one edge or both than is given, and one just inside the true gap may be missed."], "on DD-RSH-CAM": ["Our DFT code then relaxed the perfect cell and seven of the defect's structures in DD-RSH-CAM, on the same lattice. The perfect cell's atoms moved by up to 0.06 Å, which gained 0.18 eV, and the defect's structures were given the same moves beforehand. The valence-band top and the gap of 5.72 eV are DD-RSH-CAM's by our DFT code for the crystal's own cell, whose atoms were relaxed likewise, but on a k-mesh and with its symmetry kept. That widened the gap by 0.04 eV. DD-RSH-CAM's share of exact exchange falls from 100% at short range to 26% at long range, which is the inverse of the crystal's electronic permittivity, and is half way between at 0.3 Å.", "The study in r²SCAN has these doubts. At a charge of +6 a lower form was found that couldn't be counted, so its energy and levels aren't settled. The hybrid started only from its structures, so a level beside a charge of +6 isn't settled here either.", "This hybrid lacks a form that a semilocal search found. A form at a charge of +6, which couldn't be counted, may leave +4 unstable, so the energy and levels at +4 aren't settled.", "At each structure's end our DFT code searched for a lower electronic state, with the net spin free. The atoms were held in that search, so it can miss a state that is lower only once they have moved. For the states that count it found none more than 0.03 eV lower.", "With r²SCAN, VASP also relaxed the states that are stable or nearly so in a larger supercell, of 160 atoms whose images lie 12.2 Å apart, and corrected them likewise. That changed their energies by +0.28 eV at +6, +0.54 eV at +5, +0.35 eV at +4, +0.11 eV at +3, −0.04 eV at +2, +0.01 eV at +1 and −0.02 eV at 0. DD-RSH-CAM wasn't run in that cell, and its energies at those charges are given the same changes. A still larger cell might move a level by up to as much again, either way. Any other charge takes the change of the nearest one that was repeated.", "As the Fermi level rises through the gap, the defect's charge seems to go from +6 to +4, then +2, then 0. (+6/+4) isn't settled, and came out 2.24 eV above the valence-band top and 3.49 eV below the conduction-band bottom. It takes more than one electron at once (negative U), and there the charge +5 lies 1.18 eV higher. (+4/+2) isn't settled, and came out 2.29 eV above the valence-band top and 3.43 eV below the conduction-band bottom. It takes more than one electron at once (negative U), and there the charge +3 lies 0.50 eV higher. (+2/0) lies 2.70 eV above the valence-band top and 3.02 eV below the conduction-band bottom. It takes more than one electron at once (negative U), and there the charge +1 lies 0.35 eV higher. No negative state was found to be stable in the gap.", "Counting from the valence-band top, the study from r²SCAN's energies, in HSE06's gap of 4.2 eV, has (+6/+4) at 1.00 eV; (+4/+2) at 1.19 eV; (+2/0) at 1.63 eV. That puts (+6/+4) 3.19 eV, (+4/+2) 3.00 eV and (+2/0) 2.57 eV below HSE06's conduction-band bottom. Not all of that study's levels are settled.", "At a charge of 0, it has 3 Ga at 2.28 to 2.38 Å, where O had 3 Ga at 1.83 to 1.93 Å, and lies 0.5 Å off the site. At a charge of +2, it has 1 O at 1.80 Å, where O had 3 Ga at 1.83 to 1.93 Å (of which 3 Ga are now 2.35 to 2.74 Å away), and lies 0.7 Å off the site, and one O atom has moved 0.7 Å towards the defect's site. At a charge of +4, it has 2 O at 1.76 Å, where O had 3 Ga at 1.83 to 1.93 Å (of which 3 Ga are now 2.52 to 3.06 Å away), and lies 0.8 Å off the site, and one Ga atom has moved 1.4 Å away from the defect's site. At a charge of +6, it has 3 O at 1.69 Å, where O had 3 Ga at 1.83 to 1.93 Å (of which 3 Ga are now 3.00 to 3.53 Å away), and lies 1.7 Å off the site, and 2 Ga atoms have moved 1.1 to 1.4 Å away from the defect's site.", "The defect's own relaxation in DD-RSH-CAM gained 0.68 eV at +6, 0.44 eV at +5, 0.38 eV at +4, 0.39 eV at +3, 0.29 eV at +2, 0.08 eV at +1 and 0.06 eV at 0.", "The following capture's numbers are only for information, and aren't settled, since one of its two states isn't counted as stable. At a charge of +1 the defect can capture a hole from the valence-band top, which frees 3.05 eV. The atoms then move, by 5.5 amu^½ Å in mass-weighted distance, and give 2.73 eV to phonons, so the emission peaks at 0.32 eV. Of that relaxation, 0.41 eV is the correction for the cell's size, mostly for the ions' polarisation beyond it. The motion and its forces are only those within the cell. By the forces that set off that motion, the phonons' mean energy is 25 meV, and so the Huang–Rhys factor is 109. That makes the band 0.62 eV wide at half its height in the cold, and 0.92 eV at 300 K. The two states' parabolas cross 0.01 eV up, which is the classical barrier to capture without light. Any error in DD-RSH-CAM's gap passes into these energies. This capture is at the level (+2/+1), 3.05 eV above the valence-band top and 2.68 eV below the conduction-band bottom. That isn't among the levels above, since the state at a charge of +1 misses being stable by 0.35 eV where it comes nearest. In that state, with one unpaired electron and 63% of the atoms' spin on one Se, it has 3 Ga at 2.34 to 2.45 Å and 2 O at 2.81 Å, where O had 3 Ga at 1.83 to 1.93 Å, and lies 0.5 Å off the site.", "At a charge of +6 the search's last stage found a form 0.5 eV lower in PBEsol. It isn't counted, since it moved atoms too far out for this cell, may have distorted the crystal as a whole, or didn't settle in r²SCAN, so such a state isn't ruled out, and the energy and levels at that charge may be off by as much. At a charge of +6 the correction for the cell's size is 4.6 eV. It takes the charge as a point, and hasn't been tested here at so high a charge, so what rests on that state is less sure than usual.", "In our tests on oxides of Zn, Cd or main-group metals, DD-RSH-CAM's gap was usually wider than the measured one, in nine of them by 0.7 eV on average. So this gap may be too wide, and levels may lie nearer one edge or both than is given."]}, "run_times": ["HSE06 single point, with a search for lower states, in our DFT code (80 atoms): 228 s on 8 vCPUs (AMD EPYC).", "HSE06 relaxation, with a search for lower states, in our DFT code (80 atoms): 163 s on 8 vCPUs (AMD EPYC).", "HSE06 band edges of the host in our DFT code (10 atoms): 18 s on 16 vCPUs (AMD EPYC).", "HSE06 relaxation of the host's own cell in our DFT code (10 atoms): 97 s on 8 vCPUs (Intel Xeon).", "HSE06 band edges of the host in our DFT code (10 atoms): 29 s on 8 vCPUs (AMD EPYC).", "HSE06 relaxation, with a search for lower states, in our DFT code, 3 runs (80 atoms): 20 to 29 s each on one H100.", "HSE06 relaxation, with a search for lower states, in our DFT code, 4 runs (80 atoms): 21 to 26 s each on one H200.", "DD-RSH-CAM single point, with a search for lower states, in our DFT code (80 atoms): 378 s on 8 vCPUs (AMD EPYC).", "DD-RSH-CAM relaxation, with a search for lower states, in our DFT code (80 atoms): 300 s on 8 vCPUs (AMD EPYC).", "DD-RSH-CAM band edges of the host in our DFT code (10 atoms): 24 s on 16 vCPUs (AMD EPYC).", "DD-RSH-CAM relaxation of the host's own cell in our DFT code (10 atoms): 240 s on 8 vCPUs (Intel Xeon).", "DD-RSH-CAM band edges of the host in our DFT code (10 atoms): 210 s on 8 vCPUs (Intel Xeon).", "DD-RSH-CAM relaxation, with a search for lower states, in our DFT code, 4 runs (80 atoms): 27 to 34 s each on one H200.", "DD-RSH-CAM relaxation, with a search for lower states, in our DFT code, 3 runs (80 atoms): 26 to 38 s each on one H100.", "HSE06 single point, with a search for lower states, in our DFT code (80 atoms): 17 s on one H200.", "DD-RSH-CAM single point, with a search for lower states, in our DFT code (80 atoms): 23 s on one H100.", "HSE06 single point of a reference in our DFT code, 2 runs (2 to 3 atoms): 10 to 26 s each on 8 vCPUs (AMD EPYC).", "r²SCAN single point, with a search for lower states, in our DFT code, 5 runs (80 atoms): 55 to 73 s each on 8 vCPUs (AMD EPYC, Intel Xeon).", "r²SCAN single point of a reference in our DFT code, 2 runs (2 to 3 atoms): 4 to 9 s each on 8 vCPUs (AMD EPYC).", "G₀W₀ of the host in our DFT code (10 atoms): 16 s on 16 vCPUs (AMD EPYC).", "G₀W₀ of a doped supercell in our DFT code, 3 runs (80 atoms): 70 to 266 s each on 16 vCPUs (AMD EPYC)."]}